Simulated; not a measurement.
{"series": "surface segregation, as the face changes (dopant: In; its sublattice: cation sites; crystal: AlN; cover: H)", "what_changes": "the face", "about": "These values are gathered from the members' own records, and the series may have further members that aren't given here. A pair of members is compared in the methods that have both. The methods disagree on it if two put it in opposite orders, each by more than any stated margin, and it's otherwise too close to tell if one is within that margin. Signs are counted likewise. A percentage is null where the mean size is within the margin. Agreement between methods doesn't show that they're right.", "quantities": [{"quantity": "the segregation energy from a deep layer to the lowest site in the outermost layer of the atoms that it replaces, with any cover left in place, in eV", "methods_and_checks": ["Plane-wave PAW DFT on slabs in VASP 6.6.1, with no zero-point terms. The structures were relaxed with r²SCAN+rVV10, and any other method is a single point on those. This sort of step missed our check against measurements. Against 6 measured segregation enthalpies on Si(001) and Ge(001), r²SCAN+rVV10 was off by 0.29 eV on average (53% of their mean size), and too low in 4. On the same structures the error was 0.30 eV (53%) in HSE06-D3(BJ), 0.26 eV (47%) in rev-vdW-DF2, 0.28 eV (51%) in RPBE. Of 9 differences over 0.3 eV between those cases, r²SCAN+rVV10 had the right sign in 8, and was off by 0.39 eV (72%) on average. The references are all one laboratory's, from growth that may not have reached equilibrium, and no compound was checked. These checks, and any counts of repeated searches, are from calculations in our DFT code, another code. On our DFT code's structures for 81 cases, VASP's barriers and energies differed from that code's by a mean 0.016 eV in r²SCAN+rVV10 (1.4% of their mean size), by 0.009 eV or less in HSE06-D3(BJ) and RPBE (under 1%), and by 0.031 eV in rev-vdW-DF2 (3%). In the 38 quickest of 64 cases that were repeated whole, r²SCAN+rVV10's values differed by a median 0.013 eV (1%). But three of those searches ended with another path or site, and had values up to fourfold, or 1.5 eV, apart. RPBE has no dispersion term, so can put a state that dispersion binds, as it does a large adsorbed molecule, far too high. The methods' agreement is therefore also counted without it. "], "members": [{"member": "(0001), with one top atom in four uncovered", "note": "Its own record lists a doubt.", "r²SCAN+rVV10": -1.28, "HSE06-D3(BJ)": -1.23, "rev-vdW-DF2": -1.19, "RPBE": -1.22}, {"member": "(0001)-2×2 with N adatoms", "r²SCAN+rVV10": -1.05, "HSE06-D3(BJ)": -1.01, "rev-vdW-DF2": -1.0, "RPBE": -1.05}], "agreement": {"margin": 0.03, "all methods but RPBE": {"on_each_member's_sign": {"agree": 2, "disagree": 0}, "on_each_pair's_order": {"agree": 1, "disagree": 0}}, "all methods": {"on_each_member's_sign": {"agree": 2, "disagree": 0}, "on_each_pair's_order": {"agree": 1, "disagree": 0}}, "HSE06-D3(BJ) against r²SCAN+rVV10": {"on_each_member's_sign": {"agree": 2, "disagree": 0}, "on_each_pair's_order": {"agree": 1, "disagree": 0}, "mean_difference": 0.045, "mean_absolute_difference_as_percent_of_the_mean_size": 3.9, "mean_absolute_difference_in_changes_between_members_as_percent_of_their_mean_size": 4.3}, "rev-vdW-DF2 against r²SCAN+rVV10": {"on_each_member's_sign": {"agree": 2, "disagree": 0}, "on_each_pair's_order": {"agree": 1, "disagree": 0}, "mean_difference": 0.07, "mean_absolute_difference_as_percent_of_the_mean_size": 6.0, "mean_absolute_difference_in_changes_between_members_as_percent_of_their_mean_size": 17.4}, "RPBE against r²SCAN+rVV10": {"on_each_member's_sign": {"agree": 2, "disagree": 0}, "on_each_pair's_order": {"agree": 1, "disagree": 0}, "mean_difference": 0.03, "mean_absolute_difference_as_percent_of_the_mean_size": 2.6, "mean_absolute_difference_in_changes_between_members_as_percent_of_their_mean_size": 26.1}}}, {"quantity": "the segregation energy from a deep layer to the lowest site in the second outermost layer of the atoms that it replaces, with any cover left in place, in eV", "methods_and_checks": ["Plane-wave PAW DFT on slabs in VASP 6.6.1, with no zero-point terms. The structures were relaxed with r²SCAN+rVV10, and any other method is a single point on those. This sort of step missed our check against measurements. Against 6 measured segregation enthalpies on Si(001) and Ge(001), r²SCAN+rVV10 was off by 0.29 eV on average (53% of their mean size), and too low in 4. On the same structures the error was 0.30 eV (53%) in HSE06-D3(BJ), 0.26 eV (47%) in rev-vdW-DF2, 0.28 eV (51%) in RPBE. Of 9 differences over 0.3 eV between those cases, r²SCAN+rVV10 had the right sign in 8, and was off by 0.39 eV (72%) on average. The references are all one laboratory's, from growth that may not have reached equilibrium, and no compound was checked. These checks, and any counts of repeated searches, are from calculations in our DFT code, another code. On our DFT code's structures for 81 cases, VASP's barriers and energies differed from that code's by a mean 0.016 eV in r²SCAN+rVV10 (1.4% of their mean size), by 0.009 eV or less in HSE06-D3(BJ) and RPBE (under 1%), and by 0.031 eV in rev-vdW-DF2 (3%). In the 38 quickest of 64 cases that were repeated whole, r²SCAN+rVV10's values differed by a median 0.013 eV (1%). But three of those searches ended with another path or site, and had values up to fourfold, or 1.5 eV, apart. RPBE has no dispersion term, so can put a state that dispersion binds, as it does a large adsorbed molecule, far too high. The methods' agreement is therefore also counted without it. "], "members": [{"member": "(0001), with one top atom in four uncovered", "note": "Its own record lists a doubt.", "r²SCAN+rVV10": 0.03, "HSE06-D3(BJ)": 0.06, "rev-vdW-DF2": 0.02, "RPBE": 0.02}, {"member": "(0001)-2×2 with N adatoms", "r²SCAN+rVV10": -1.08, "HSE06-D3(BJ)": -1.03, "rev-vdW-DF2": -1.03, "RPBE": -1.08}], "agreement": {"margin": 0.03, "all methods but RPBE": {"on_each_member's_sign": {"agree": 1, "disagree": 0, "too_close_to_tell": 1}, "on_each_pair's_order": {"agree": 1, "disagree": 0}}, "all methods": {"on_each_member's_sign": {"agree": 1, "disagree": 0, "too_close_to_tell": 1}, "on_each_pair's_order": {"agree": 1, "disagree": 0}}, "HSE06-D3(BJ) against r²SCAN+rVV10": {"on_each_member's_sign": {"agree": 1, "disagree": 0, "too_close_to_tell": 1}, "on_each_pair's_order": {"agree": 1, "disagree": 0}, "mean_difference": 0.04, "mean_absolute_difference_as_percent_of_the_mean_size": 7.2, "mean_absolute_difference_in_changes_between_members_as_percent_of_their_mean_size": 1.8}, "rev-vdW-DF2 against r²SCAN+rVV10": {"on_each_member's_sign": {"agree": 1, "disagree": 0, "too_close_to_tell": 1}, "on_each_pair's_order": {"agree": 1, "disagree": 0}, "mean_difference": 0.02, "mean_absolute_difference_as_percent_of_the_mean_size": 5.4, "mean_absolute_difference_in_changes_between_members_as_percent_of_their_mean_size": 5.4}, "RPBE against r²SCAN+rVV10": {"on_each_member's_sign": {"agree": 1, "disagree": 0, "too_close_to_tell": 1}, "on_each_pair's_order": {"agree": 1, "disagree": 0}, "mean_difference": -0.005, "mean_absolute_difference_as_percent_of_the_mean_size": 0.9, "mean_absolute_difference_in_changes_between_members_as_percent_of_their_mean_size": 0.9}}}]}